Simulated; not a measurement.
{"formula": "VAl10", "space_group": "Fd-3m", "property": "surface energy and work function", "of": {"face": "(1 1 1)", "terminations": ["3 Al, with VAl3 at 0.47 Å beneath it as cut", "3 Al, with 3 Al at 0.26 Å and 6 Al at 0.99 Å beneath it as cut"]}, "method": {"name": "r²SCAN on a slab", "program": "dft", "known_error": "In our r²SCAN tests, work functions were 0.2 eV too low on average and up to 0.7 (37 faces of 16 crystals), and five elements' mean surface energies within 21% of measurement; compounds' are untested."}, "notes": ["The surface stress is rough: in our test on one face of a metal, it went from 0.8 to 1.9 N/m with the mesh and the thickness.", "The cut breaks 33.7 Al–Al (2.65 to 3.05 Å) and 3.4 V–Al (2.54 Å) bonds per nm², for the two new faces together.", "The slab's two sides differ, so its energy and stress are their means, and any pair of numbers is in the order of the terminations.", "The slab is bare and stoichiometric. A learned potential (PET-OMat) chose its cut and starting positions, from which r²SCAN relaxed it, with its middle held. A reconstruction may have been missed, and no other thickness was tried."], "values": {"mean_surface_energy_J_per_m2": 1.07, "work_function_eV": [4.42, 4.52], "mean_tensile_surface_stress_averaged_over_directions_N_per_m": 2.2, "outer_atoms_move_out_from_slab_middle_A": [{"Al": 0.05}, {"Al": 0.0}]}, "structure": {"origin_choice": 2, "cell": {"a": 14.336}, "sites": [["V", "16c", 0, 0, 0], ["Al", "16d", 0.5, 0.5, 0.5], ["Al", "48f", 0.2648, 0.125, 0.125], ["Al", "96g", 0.0597, 0.0597, 0.8233]], "relaxed_in": "r²SCAN", "starting_structure": "a calculated one from the Materials Project", "slab": {"atoms": 88, "thickness_A": 16.6, "surface_cell": {"a": 10.14, "b": 10.14, "gamma": 120.0}}}, "ground_state": {"method": "r²SCAN", "program": "dft", "energy_above_hull_meV_per_atom": 25, "magnetic_order": "none"}, "run_times": {"this_property": ["The learned potential PET-OMat, first guess at the structure, which DFT may not use (44 atoms): 8 s on 4 vCPUs (Intel Xeon).", "The learned potential PET-OMat, screening and relaxations of candidate slabs, 5 runs: from 9 s (at most 112 atoms) to 4.3 min (at most 200 atoms, 5 faces) on 16 vCPUs, summing to 9.7 min.", "r²SCAN relaxation in a fixed cell, 5 runs (cell with vacuum): from 2.0 min (88 atoms, 16 k-points, 4 steps) to 17 min (132 atoms, 12 k-points, 5 steps) on 16 vCPUs (AMD EPYC), summing to 47 min.", "r²SCAN single point, 8 runs: from 51 s (44 atoms, 288 k-points) to 9.4 min (132 atoms, 24 k-points, cell with vacuum) on 16 vCPUs, summing to 30 min.", "Together these used 23 vCPU-hours.", "These runs were for 5 cuts of its faces together."]}}